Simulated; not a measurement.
{"formula": "CoPt3", "space_group": "C2/m", "property": "Bader charges", "method": {"name": "r²SCAN, with Bader's analysis of the density", "program": "our DFT code", "known_error": "In our tests on over 100 crystals, our DFT code's and VASP's mean charges of an element differed by 0.01 e in the median, and by about 0.3 e at most, in perchlorates, where our DFT code's match a calculation with all the electrons."}, "notes": ["Sites are numbered by element in the order of the structure's list, and are given only where an element's atoms differ by 0.05 e or more.", "A Bader charge is not an oxidation state: in a salt it's usually smaller, and in an alloy it also counts how the atoms share the space.", "Our own script averages the atoms' charges, and gives any maximum of the density on a bond between two like atoms of a non-metal or metalloid to those atoms.", "Electrons between the atoms, as in an electride, count as an atom's unless the density has a maximum there.", "The values leave out spin–orbit coupling.", "The remaining notes are on the crystal's structure and ground state.", "r²SCAN puts the magnetic metals Cr, Fe and Co too low in energy beside many of their compounds, so one that has been made can seem unstable, most of all where that element is among its competing phases.", "r²SCAN can give a metal moments that are too large, or that the real one lacks, and can choose the wrong order."], "values": {"mean_charges_e": {"Co": 0.67, "Pt": -0.22}, "charges_of_unlike_sites_e": {"Pt1": -0.26, "Pt2": -0.21}, "mean_basin_volumes_Å3": {"Co": 10.2, "Pt": 15.9}}, "structure": {"cell": {"a": 9.093, "b": 2.738, "c": 4.732, "beta": 100.57}, "sites": [["Co", "2a", 0, 0, 0], ["Pt", "2d", 0, 0.5, 0.5], ["Pt", "4i", 0.255, 0, 0.7556]], "relaxed_in": "r²SCAN", "starting_structure": "a calculated one from the Alexandria database"}, "ground_state": {"method": "r²SCAN", "program": "our DFT code", "energy_above_hull_meV_per_atom": 52, "magnetic_order": "ferromagnetic"}, "notes_on_the_results": {"notes": ["The remaining notes are on the crystal's structure and ground state.", "The crystal lies 52 meV per atom above another structure of this formula, a measured one (COD 1524398) in space group Pm-3m."]}, "run_times": {"this_property": ["Our DFT code, r²SCAN single point with Bader charges (4 atoms, 3,456 k-points, spin-polarised): 81 s on 16 vCPUs (AMD EPYC)."]}}